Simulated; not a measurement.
{"formula": "Nd2Ti2O5S2", "space_group": "I4/mmm", "property": "a calculation that gave no result", "of": {"calculation": "the study of a defect", "settings": {"put": "Yb", "on": "Nd", "light": true}}, "method": {"name": "the study of a defect, for the crystal as relaxed in r²SCAN", "program": "VASP 6.6.1"}, "notes": ["The remaining notes are on the crystal's structure and ground state.", "Nd is calculated as trivalent, with its 4f electrons held in the core, so their moment and levels are left out. Its PAW file is pslibrary's, regenerated with an added f projector that was set by agreement with VASP.", "The gap in r²SCAN is typically 20 to 30% too narrow, by our tests."], "structure": {"cell": {"a": 3.847, "c": 23.306}, "sites": [["Nd", "4e", 0, 0, 0.3349], ["Ti", "4e", 0, 0, 0.0769], ["O", "2a", 0, 0, 0], ["O", "8g", 0, 0.5, 0.0958], ["S", "4e", 0, 0, 0.2032]], "relaxed_in": "r²SCAN", "starting_structure": "a measured one from the Crystallography Open Database"}, "ground_state": {"method": "r²SCAN", "program": "our DFT code", "energy_above_hull_meV_per_atom": 0, "magnetic_order_without_4f_moments": "none"}, "notes_on_the_results": {"notes": ["Its levels aren't settled, since at a charge of +1, 0 and −1 a run didn't finish or didn't settle."]}, "run_times": {"this_calculation": ["Our DFT code, r²SCAN single point (11 atoms, 49 k-points): 8 s on 4 vCPUs (Intel Xeon).", "Our DFT code, HSE06 single point with band energies (11 atoms, 147 k-points, bands at 2 k-points): 2.1 min on 16 vCPUs (Intel Xeon).", "Our DFT code, r²SCAN single point with band energies (11 atoms, 144 k-points, bands at 4 k-points): 9 s on 4 vCPUs (Intel Xeon).", "Our DFT code, r²SCAN DFPT Γ-point phonons, permittivity and Born charges with their ground state (11 atoms, 128 k-points, 512-point k-mesh for the field's response in a reduced basis, 1,536-point k-mesh for the sum of the electric susceptibility): 11 min on 16 vCPUs (AMD EPYC).", "pydefect, finite-size charge corrections, 2 runs: 3 s each on 4 vCPUs (AMD EPYC)."]}}